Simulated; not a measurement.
{"molecule": "CF3OCH3", "what": "The cross section and rate for the ionisation of methyl trifluoromethyl ether by electrons, with its polarisability, in the gas", "formula": "C2H3F3O", "smiles": "COC(F)(F)F", "about": "Each species is calculated as one molecule in vacuum, in its lowest form found. Molecules are chosen to fill series, and some have never been made.", "series": ["The ions of fluorinated dimethyl ethers, in the gas"], "method": {"structure": "The lowest form found of the neutral, a singlet, from starts that the learned potential OrbMol-v2 proposed. It was relaxed in ωB97X-D3(BJ), in PySCF.", "cross_section": "The binary-encounter-Bethe (BEB) model of Kim and Rudd (Phys. Rev. A 50, 3954), a formula with no fitted constant, on the binding and kinetic energies of Hartree–Fock orbitals from PySCF 2.15.1. Those are in def2-TZVP. The level with the largest share (97%) of the orbital that ωB97X-D3(BJ)'s ion lacks is moved to ωB97M-V's vertical ionisation energy, as is any that lies above that, and the others keep Hartree–Fock's energies, which are often too deep. The rates depend strongly on those levels, so they're rougher than the peak. It's the total over all the ions that a collision gives, but leaves out excitation followed by autoionisation. Orbitals of like energies are listed together.", "on_G₀W₀'s_levels": "The same sum, on ωB97X-D3(BJ)'s orbitals in that basis, with their binding energies from PySCF's G₀W₀ (density-fitted, by analytic continuation), and with no level moved. Each estimates a band of the photoelectron spectrum, without spin–orbit coupling, though beyond about 20 eV a real band often breaks up into satellites. Levels that DFT puts deeper than 40 eV only keep DFT's energies, and are marked so. A level's make-up is Löwdin's, in the free atoms' orbitals.", "dipole_and_polarisability": "ωB97M-V without its VV10 term, in PySCF, with all electrons in x2c-TZVPPall and diffuse functions. The polarisability is the electronic part alone, from the dipole in small static fields."}, "checks_against_measurements": ["On 13 measured peak cross sections of main-group molecules (etchants, CO2 and halides of Si, Ga, Ge and Sn), BEB on Hartree–Fock's levels is off by a mean of 1.54 Å² (20.6%), and it misses the limits that were set beforehand (20% in values, 50% in their differences, and 85% of those with the right sign). Its mean signed error is -9.8%, and its largest is 3.71 Å². Its differences between related molecules are 38% off, and 10 of the 11 that are clearly not zero have the right sign. On those 13, BEB on G₀W₀'s levels is off by 22.7%, and misses the limits too. On 7 more (alcohols, oxides of nitrogen and C2H2), which are too few to judge, the two are off by 12.5% and 20.6%, or 16.1% and 19.5% with a rough value for SiMe4.", "The rates, and the cross sections away from the peak, aren't checked.", "On 240 measured photoelectron bands up to 20 eV, of 50 small closed-shell molecules with no metal (matched in order), G₀W₀ is off by a mean of 0.24 eV (1.6%) and at most 1.0 eV, which passes the limit of 3% that was set beforehand. On 58 measured first bands of closed shells, many with heavy atoms, G₀W₀ is off by a mean of 0.15 eV (1.3%) and at most 0.5 eV, which passes the limit of 3% that was set beforehand. Radicals' aren't checked.", "On 16 measured polarisabilities (of hydrides, halides, three metallocenes and OsO4), ωB97M-V is off by a mean of 0.31 Å³ (3.6%), which passes the limit of 6% that was set beforehand, as do its trends. Its mean signed error is -2.2%, and its largest is 0.93 Å³. Its differences between related molecules are 11% off, and 23 of the 23 that are clearly not zero have the right sign."], "vertical_ionisation_energy_eV": {"ωB97M-V": 12.18, "PBE0-D3(BJ)": 12.04, "r²SCAN-D4": 11.83, "B2GP-PLYP-D3(BJ)": 12.34, "CCSD(T)": 12.39}, "Hartree–Fock_orbitals_[binding_eV,kinetic_eV,electrons]": [[13.9, 56.0, 2, "moved to the ionisation energy"], [15.0, 49.7, 2], [17.3, 60.2, 4], [17.8, 93.7, 2], [18.3, 79.6, 6], [19.7, 78.7, 4], [22.2, 61.7, 2], [22.9, 72.7, 4], [25.3, 70.4, 2], [27.7, 55.0, 2], [39.5, 73.3, 2], [44.6, 104.9, 4], [47.4, 89.3, 2], [307.7, 436.0, 2], [314.5, 436.6, 2], [561.1, 794.3, 2], [716.8, 1013.3, 6]], "BEB_cross_section_Å²": {"15 eV": 0.167, "20 eV": 0.9, "30 eV": 3.25, "50 eV": 6.1, "70 eV": 7.34, "100 eV": 7.9, "200 eV": 7.23, "500 eV": 4.75, "1000 eV": 3.02}, "its_peak": {"eV": 112, "Å²": 7.94}, "BEB_rate_coefficient_for_Maxwellian_electrons_m³_per_s": {"kT = 2 eV": {"value": 2.8e-17, "with_the_methods'_highest_and_lowest_ionisation_energies": [2.5e-17, 3.3e-17]}, "kT = 3 eV": {"value": 3.7e-16, "with_the_methods'_highest_and_lowest_ionisation_energies": [3.5e-16, 4e-16]}, "kT = 5 eV": {"value": 3.9e-15, "with_the_methods'_highest_and_lowest_ionisation_energies": [3.8e-15, 4.1e-15]}, "kT = 10 eV": {"value": 3.1e-14, "with_the_methods'_highest_and_lowest_ionisation_energies": [3.1e-14, 3.2e-14]}}, "on_G₀W₀'s_levels": {"G₀W₀_levels_[binding_eV,kinetic_eV,electrons,make-up]": [[12.5, 63.1, 2, "66% O 2p"], [13.9, 58.9, 2, "47% O 2p"], [15.4, 96.3, 2, "99% F 2p"], [15.7, 82.0, 4, "78% F 2p"], [16.5, 77.0, 4, "72% F 2p"], [16.7, 65.0, 2, "55% F 2p, 23% C 2p"], [17.3, 72.6, 2, "71% F 2p"], [17.5, 57.6, 2, "48% F 2p, 23% C 2p"], [20.1, 56.8, 2, "26% C 2p, 25% F 2p"], [20.8, 74.1, 4, "66% F 2p"], [22.9, 76.4, 2, "49% F 2p"], [25.1, 54.2, 2, "37% C 2s, 25% O 2p"], [33.9, 74.5, 2, "56% O 2s, 23% C 2p"], [38.5, 105.1, 4, "82% F 2s"], [41.5, 87.0, 2, "64% F 2s, 23% C 2s"], [281.6, 435.5, 2, "99% C 1s", "DFT's"], [287.7, 436.0, 2, "100% C 1s", "DFT's"], [524.5, 793.8, 2, "100% O 1s", "DFT's"], [674.8, 1012.8, 6, "100% F 1s", "DFT's"]], "BEB_cross_section_Å²": {"15 eV": 0.171, "20 eV": 1.32, "30 eV": 4.12, "50 eV": 7.27, "70 eV": 8.56, "100 eV": 9.11, "200 eV": 8.21, "500 eV": 5.34, "1000 eV": 3.38}, "its_peak": {"eV": 107, "Å²": 9.12}, "BEB_rate_coefficient_for_Maxwellian_electrons_m³_per_s": {"kT = 2 eV": 3.3e-17, "kT = 3 eV": 4.8e-16, "kT = 5 eV": 5.1e-15, "kT = 10 eV": 3.9e-14}, "agreement": "Its first level, at 12.53 eV, is 3% above ωB97M-V's vertical ionisation energy. Its peak is 15% above that on Hartree–Fock's levels, and its rate at kT = 3 eV is 29% above theirs."}, "in_ωB97M-V": {"dipole_moment_D": 2.48, "mean_polarisability_Å³": 5.13}, "atoms_in_ωB97X-D3(BJ)_Å": "C 0.000 0.000 0.000; O -1.186 -0.808 -0.011; C -2.342 -0.132 0.029; F -2.489 0.710 -1.015; F -2.466 0.621 1.141; F -3.344 -1.004 0.003; H 0.828 -0.704 -0.018; H 0.043 0.603 0.908; H 0.034 0.639 -0.884", "run_times": ["ωB97X-D3(BJ) relaxations of a neutral species, with its vibrations, and its single points in four functionals and with spin–orbit coupling, and its ions at that structure, its Hartree–Fock orbitals and its dipole in small fields, in PySCF (9 atoms): 506 s on 4 vCPUs (AMD EPYC).", "ωB97X-D3(BJ) single points of a neutral and its cation, with the neutral's Hartree–Fock orbitals and G0W0 levels, in PySCF (9 atoms): 29 s on 4 vCPUs (AMD EPYC)."]}